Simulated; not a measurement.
{"formula": "SrRuVO6", "space_group": "P3", "property": "refractive index and optical absorption", "method": {"name": "r²SCAN by independent particles, moved to HSE06's gap, without excitons, local fields, phonons or spin–orbit coupling", "program": "dft", "known_error": "We have no test on magnets, and in our tests on 54 other crystals with direct gaps over 1.2 eV, it missed the refractive index measured below the gap by 3% on average."}, "notes": ["In a magnet one shift for all transitions is crude, and those within an ion's own shell, which colour many such crystals, are missing. Its magnetic order, with its orbitals, has less symmetry than the given structure, and so adds to any difference between polarisations. Domains, or warmth, would average that part out.", "The onsets share the error of HSE06's gap. In our one test on a magnet of a 4d or 5d metal HSE06's gap was about 2 eV wider than the measured one, and in 44 magnetic insulators of 3d metals it missed by 0.7 eV on average.", "The remaining notes are on the crystal's structure and ground state.", "A non-collinear magnetic order, of which none was calculated, may be lower.", "r²SCAN can choose the wrong magnetic order, or give one to a crystal that really has none."], "caution": "Some of these results are doubtful; see the notes after them.", "values": {"refractive_index_at_long_wavelengths": 2.33, "electronic_permittivity": 5.42, "refractive_index_at_589_nm": 2.51, "refractive_index_at_589_nm_by_polarisation": {"across c": 2.67, "along c": 2.16}, "birefringence_at_long_wavelengths": 0.379, "birefringence_at_589_nm": 0.524, "abbe_number": null, "onset_of_direct_absorption_at_1_per_μm_eV": 2.64, "onset_above_band_gap_eV": 0.05, "onset_of_direct_absorption_at_10_per_μm_eV": 2.88, "direct_absorption_at_589_nm_per_μm": 0, "efficiency_of_an_ideal_solar_cell_0.5_μm_thick_by_direct_absorption_percent": 9.6}, "structure": {"cell": {"a": 5.094, "c": 5.345}, "sites": [["Sr", "1a", 0, 0, 0], ["Ru", "1b", "1/3", "2/3", 0.4649], ["V", "1c", "2/3", "1/3", 0.528], ["O", "3d", 0.3787, 0.3682, 0.6847], ["O", "3d", 0.3909, 0.0095, 0.2877]], "relaxed_in": "r²SCAN", "starting_structure": "a calculated one from the Alexandria database"}, "ground_state": {"method": "r²SCAN", "program": "dft", "energy_above_hull_meV_per_atom": 63, "magnetic_order": "antiferromagnetic"}, "notes_on_the_results": {"notes": ["Every transition is moved up by 1.30 eV, which makes the least direct gap 2.62 eV, as in HSE06. The band gap in HSE06 is 2.59 eV, and without phonons nothing is absorbed between the two.", "The transition across r²SCAN's least direct gap is forbidden or nearly so: its Kane energy 2|p|²/m is under 0.01 eV. No transition at that point up to 3.0 eV higher has a mean Kane energy of 1 eV.", "The polarisations' onsets lie close together: their spread, from where one reaches 1 per μm to where all do, is 0.07 eV.", "Up to 10 eV, the mean ε₂, smoothed by 0.1 eV, has peaks of 3.2 at 3.0 eV, 6.0 at 4.1 eV, 5.9 at 5.2 eV and 7.7 at 8.0 eV.", "The mean index rises by 0.2549 from 656 to 486 nm, for an Abbe number of 5.9, which doesn't count, since the crystal absorbs at or near those wavelengths.", "Sunlight (AM1.5G) offers 5.2 mA/cm² above the band gap of 2.59 eV, of which a film 500 nm thick on a mirror, with no reflection at its front, absorbs 4.6. With only the radiative loss of a perfect absorber with that gap, a film's efficiency would be 9.6%.", "The order of its spins splits polarisations that the given structure makes alike, so the spread of the onsets is unsure, and the birefringence may owe something to that order.", "The remaining notes are on the crystal's structure and ground state.", "Without a U, the gap in r²SCAN of a compound with moments on an open d shell can be several times too narrow.", "The ground state leaves out spin–orbit coupling, which is strong on Ru, and can change or remove the moments, and with them the order and any gap."]}, "run_times": {"this_property": ["HSE06 single point with band energies (36 atoms, 18 k-points, bands at 8 k-points, spin-polarised): 5.1 min on 16 vCPUs (AMD EPYC).", "r²SCAN single point with independent-particle optics (36 atoms, 128 k-points, 315 bands, k·p interpolation between the k-points, spin-polarised): 8.6 min on 16 vCPUs (AMD EPYC).", "r²SCAN single point with independent-particle optics (36 atoms, 128 k-points, 1 k-point for the optics, 106 empty bands, spin-polarised): 6.4 min on 16 vCPUs (AMD EPYC).", "Together these used 5.4 vCPU-hours."]}}